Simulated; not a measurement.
{"formula": "Sr4Sn4O11", "space_group": "P1", "property": "elastic stiffness", "method": {"name": "r²SCAN, from the stresses under strains of about 1% with the atoms relaxed, at 0 K", "program": "dft", "known_error": "In our tests of r²SCAN on semiconductors and insulators without moments, the bulk modulus was typically 6% from the measured one (167 crystals), and the shear modulus 4%, mostly too high (57)."}, "notes": ["The constants are the independent ones, in Voigt's notation, with x along a and y in the plane of a and b.", "The first three moduli are a polycrystal's, as Hill's means of Reuss's and Voigt's bounds, and they give the sound speeds and the Debye temperature. The hydrostatic bulk modulus is a single crystal's, in the limit of zero pressure. The minimum conductivity is Cahill's estimate of what vibrations alone would carry in the same solid fully disordered, at high temperature, and isn't the crystal's.", "An elastically stable crystal can still have unstable vibrations.", "The values leave out spin–orbit coupling.", "The remaining notes are on the crystal's structure and ground state.", "The gap of an oxide of Zn, Cd, In or tetravalent Sn in r²SCAN is often half the real one."], "structure": {"cell": {"a": 5.747, "b": 5.7, "c": 8.214, "alpha": 89.32, "beta": 90.28, "gamma": 88.17}, "sites": [["Sr", "1a", 0, 0, 0], ["Sr", "1a", 0.005, 0.0402, 0.4917], ["Sr", "1a", 0.5056, 0.5621, 0.4919], ["Sr", "1a", 0.5125, 0.5194, 0.0011], ["Sn", "1a", 0.0113, 0.5227, 0.246], ["Sn", "1a", -0.0056, 0.5351, 0.747], ["Sn", "1a", 0.491, 0.0545, 0.7406], ["Sn", "1a", 0.5094, 0.0286, 0.2449], ["O", "1a", 0.0768, 0.531, -0.0051], ["O", "1a", 0.2262, 0.8054, 0.2761], ["O", "1a", 0.2371, 0.7741, 0.7084], ["O", "1a", 0.2952, 0.3114, 0.2906], ["O", "1a", 0.4427, 0.0465, 0.0028], ["O", "1a", 0.5812, -0.0035, 0.4863], ["O", "1a", 0.7291, 0.7407, 0.2074], ["O", "1a", 0.7179, 0.758, 0.7822], ["O", "1a", 0.8205, 0.2385, 0.7722], ["O", "1a", 0.7966, 0.2431, 0.2139], ["O", "1a", 0.9478, 0.5096, 0.4964]], "relaxed_in": "r²SCAN", "starting_structure": "a calculated one from the Open Quantum Materials Database"}, "values": {"bulk_modulus_GPa": 100, "shear_modulus_GPa": 61.8, "young_modulus_GPa": 154, "poisson_ratio": 0.24, "elastically_stable": true, "elastic_constants_GPa": {"C11": 173, "C12": 56.2, "C13": 65.1, "C22": 189, "C23": 69.3, "C33": 197, "C44": 77.7, "C55": 69.7, "C66": 49.2, "C14": -1.7, "C15": 9.4, "C16": 21.5, "C24": -9.3, "C25": 3.8, "C26": 9.9, "C34": -3.0, "C35": -1.2, "C36": 27.3, "C45": 9.7, "C46": -1.9, "C56": 2.4}, "density_g_per_cm3": 6.18, "hydrostatic_bulk_modulus_GPa": 95.7, "bulk_modulus_bounds_GPa": [95.7, 104], "shear_modulus_bounds_GPa": [59.7, 63.9], "universal_anisotropy_index": 0.45, "bulk_over_shear_modulus": 1.62, "young_moduli_along_x_y_z_GPa": [141, 156, 151], "linear_compressibilities_along_x_y_z_per_TPa": [4.1, 3.16, 3.2], "longitudinal_sound_speed_km_per_s": 5.43, "transverse_sound_speed_km_per_s": 3.16, "mean_sound_speed_km_per_s": 3.51, "debye_temperature_K": 432, "minimum_lattice_thermal_conductivity_W_per_m_K": 1.1}, "ground_state": {"method": "r²SCAN", "program": "dft", "energy_above_hull_meV_per_atom": 76, "magnetic_order": "none"}, "run_times": {"this_property": ["r²SCAN relaxation in a fixed cell for the elastic constants, 13 runs (19 atoms, 72 k-points): from 21 s (3 steps) to 60 s (7 steps) on 16 vCPUs (AMD EPYC), summing to 9.5 min."]}}